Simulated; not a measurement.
{"formula": "Nb2P4O15", "space_group": "P2_1", "property": "point defect", "of": {"defect": "interstitial Li"}, "method": {"name": "r²SCAN supercell at one k-point, searched from several starting structures in PBEsol, corrected for its size, and set against HSE06's band edges", "program": "VASP 6.6.1, with our DFT code for the band edges and the permittivity, and pydefect 0.10.1 for the correction"}, "notes": ["Charges from +1 to −1 were calculated, in a supercell of 84 atoms whose images lie 10.7 Å apart. There, at one mean-value k-point, away from Γ, VASP relaxed eight defect structures with PBEsol, and then, with r²SCAN, the best at each charge that the defect held. A relaxation stops, often at its first step in the second functional, once it is predicted to gain under 4 meV more in the first or 8 meV in the second, and that gain is counted. One that runs out of steps may have up to 50 meV left. The size correction (after Kumagai and Oba) uses a static permittivity of 6.6 to 8.3 by axis.", "Only its likeliest places were calculated, so a lower one may have been missed. Only the nearest neighbours are listed, so longer bonds may be left out. In such a compound of Nb, HSE06's gap may be too wide as well as too narrow, and the levels' depths err with it. The edges' error also passes into the formation energies of charged states, and of those with a shallow or localised carrier.", "The remaining notes are on the crystal's structure and ground state.", "In a wide-gap oxide of Ti, V, Nb, Ta, Mo or W, the gap in r²SCAN is typically 0 to 15% below the measured edge of absorption, by our tests."], "caution": "Some of these results are doubtful; see the notes after them.", "values": {"host_band_gap_eV": 5.34, "stable_charges": [1, 0], "transition_levels": [{"charges": "+1/0", "above_valence_band_eV": 4.39, "below_conduction_band_eV": 0.95}], "formation_energy_with_fermi_level_at_valence_band_top_eV": {"+1": -2.66, "0": 1.73}, "formation_energy_with_fermi_level_in_mid_gap_eV": 0.01, "growth_for_these_energies": {"favours_the_defect": "most", "chemical_potentials_from_elements_at_0_K_eV": {"Li": -3.81}, "in_equilibrium_with": ["the phases into which the crystal would decompose, in its place", "solid P₂O₅ from the Materials Project", "solid Nb₅O₂(PO₄)₇", "solid Nb₂(PO₄)₃ from the Materials Project", "solid Li₂Nb₂(P₂O₇)₃ (structure by analogy)"]}, "unpaired_electrons": {"+1": 0, "0": 1}, "capture_of_a_carrier": {"charge_before": 0, "captures": "hole", "zero_phonon_line_eV": 4.39, "relaxation_energy_eV": 0.5, "mean_phonon_energy_meV": 108, "huang_rhys_factor": 4.6, "classical_barrier_to_nonradiative_capture_eV": 7.51, "emission_peak_if_radiative_eV": 3.88, "emission_width_at_300_K_eV": 0.56}}, "structure": {"cell": {"a": 8.435, "b": 6.649, "c": 10.951, "beta": 105.79}, "sites": [["Nb", "2a", 0.1961, 0, 0.4017], ["Nb", "2a", 0.2158, 0.9766, 0.8975], ["P", "2a", 0.1732, 0.6731, 0.1432], ["P", "2a", 0.1901, 0.2971, 0.6577], ["P", "2a", 0.413, 0.6149, 0.6113], ["P", "2a", 0.4163, 0.3512, 0.1456], ["O", "2a", 0.0153, 0.5566, 0.094], ["O", "2a", 0.0355, 0.4152, 0.5983], ["O", "2a", 0.1606, 0.2149, 0.3159], ["O", "2a", 0.1707, 0.809, 0.7769], ["O", "2a", 0.1735, 0.809, 0.2534], ["O", "2a", 0.1993, 0.2271, 0.7909], ["O", "2a", 0.2193, 0.1273, 0.5739], ["O", "2a", 0.2218, 0.7826, 0.0376], ["O", "2a", 0.2815, 0.7108, 0.5113], ["O", "2a", 0.3089, 0.1986, 0.0661], ["O", "2a", 0.319, 0.5193, 0.1975], ["O", "2a", 0.3451, 0.4425, 0.6823], ["O", "2a", 0.4463, 0.0215, 0.4294], ["O", "2a", 0.464, 0.957, 0.9143], ["O", "2a", 0.4818, 0.7692, 0.7213]], "relaxed_in": "r²SCAN", "starting_structure": "a calculated one from the Materials Project"}, "ground_state": {"method": "r²SCAN", "program": "our DFT code", "energy_above_hull_meV_per_atom": 15, "magnetic_order": "none"}, "notes_on_the_results": {"notes": ["Aligned by the mean electrostatic potential, HSE06's valence-band top lies 0.81 eV below r²SCAN's, and its conduction-band bottom 0.46 eV above r²SCAN's, whose gap is 4.08 eV with the supercell's settings. Unless it is said below, a deep level stays put while those edges move, so its depth changes by that edge's shift.", "No negative state was found to be stable in the gap (though the crossing (0/−1) lies only 0.18 eV inside the conduction band).", "At a charge of +1, it has 5 O at 1.87 to 2.28 Å. At a charge of 0, with one unpaired electron and 69% of the atoms' spin on two Nb, it has 4 O at 1.88 to 2.15 Å.", "These energies put the crystal 15 meV per atom above its competing phases of other formulas, which is within the functional's error, so it is taken as level with them, which narrows the chemical potentials' range or fixes them. From its element at 0 K, whatever else that would form, it costs 3.81 eV less.", "At a charge of 0 the defect can capture a hole from the valence-band top, which frees 4.39 eV. The atoms then move, by 1.0 amu^½ Å in mass-weighted distance, and give 0.50 eV to phonons, so the emission peaks at 3.88 eV. Of that relaxation, 0.33 eV is the correction for the cell's size, mostly for the ions' polarisation beyond it. The motion and its forces are only those within the cell. By the forces that set off that motion, the phonons' mean energy is 108 meV, and so the Huang–Rhys factor is 4.6. That makes the band 0.55 eV wide at half its height in the cold, and 0.56 eV at 300 K. The two states' parabolas cross 7.5 eV up, which is the classical barrier to capture without light. Any error in HSE06's gap passes into these energies. Stiff modes rule the phonons' mean energy, so the Huang–Rhys factor is a lower bound. The hole is taken from its band's edge, though by this method it first traps itself in this crystal, by 1.08 eV, which would lower the zero-phonon line by as much. In our tests in GaN, this method's emission peaks were 0.15 to 0.9 eV too low.", "At a charge of +1 and −1 at least one starting structure didn't settle, or rearranged the whole cell, and is left out.", "These numbers aren't settled, and are only for information. With the Fermi level at the valence-band top, the formation energy came out at 7.25 eV at a charge of −1.", "O₂ is taken as no richer than at 1000 K and 1 bar, and all else is at 0 K. With the Fermi level less than 2.66 eV above the valence-band top its energy is below zero, so it would form until it had pushed the Fermi level back.", "The remaining notes are on the crystal's structure and ground state.", "The crystal's relaxation began in space group P1 with 42 atoms in the primitive cell, and ended within 0.03 Å of the higher symmetry of space group P2_1."], "on_the_method": {"known_error": "This sort of defect wasn't checked systematically, but donors' levels deeper than 0.1 eV were 0.4 eV from measured ones on average, and anion vacancies' 0.6 eV; formation energies were 0.5 eV off for Schottky and Frenkel pairs, nearly all in halides, and a like calculation of neutral oxygen vacancies was 0.8 eV off."}}, "run_times": {"this_property": ["Our DFT code, r²SCAN single point, 2 runs (42 atoms): 22 s (18 k-points) and 73 s (72 k-points) on 16 vCPUs (Intel Xeon).", "Our DFT code, HSE06 single point with band energies (42 atoms, 12 k-points, bands at 1 k-point): 7.6 min on 16 vCPUs (Intel Xeon).", "Our DFT code, r²SCAN single point with band energies (42 atoms, 45 k-points, bands at 4 k-points): 46 s on 16 vCPUs (Intel Xeon).", "Our DFT code, r²SCAN DFPT Γ-point phonons, permittivity and Born charges with their ground state (42 atoms, 18 k-points, further k-points of its own for the field's response): 4.5 min on 16 vCPUs (AMD EPYC).", "pydefect, finite-size charge corrections, 10 runs: 1 to 2 s each on 4 vCPUs (AMD EPYC), summing to 18 s.", "Its runs, timed or not, include those on the perfect crystal, and any on an element, but not those behind its hull of competing phases."]}}